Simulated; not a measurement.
{"formula": "Al2MoF9", "space_group": "P-3m1", "property": "effective masses", "method": {"name": "r²SCAN+U without spin–orbit coupling or phonons, as the bare bands' conductivity masses, averaged over each edge's carriers at 300 K", "program": "The DFT code and BoltzTraP2 26.3.1"}, "notes": ["A carrier's mass is the harmonic mean over directions.", "The distance to the next band is the least at one k-point, among the states within 0.1 eV of the edge.", "The masses are averaged over magnetic domains.", "The moments are held in their order, which a real crystal may have lost at 300 K. Another order, even of nearly the same energy, can halve or double a heavy mass.", "Values are capped at 50 mₑ. A heavier mass is only rough, and the interpolation's noise can make it far too light.", "These masses can depend strongly on the U, and with the same U two codes differed by a quarter in one of our tests. Real carriers in such a crystal may hop as small polarons, which are left out.", "The remaining notes are on the crystal's structure and ground state.", "The gap in r²SCAN+U may be too narrow, but a U on Mo or W can also open a gap in a crystal that is really a metal.", "r²SCAN+U can choose the wrong magnetic order, or give one to a crystal that really has none."], "caution": "Some of these results are doubtful; see the notes after them.", "structure": {"cell": {"a": 5.275, "c": 6.665}, "sites": [["Al", "2d", "1/3", "2/3", 0.3507], ["Mo", "1a", 0, 0, 0], ["F", "3f", 0.5, 0, 0.5], ["F", "6i", 0.1753, 0.8247, 0.1913]], "relaxed_in": "r²SCAN+U (U = 2.7 eV on Mo)", "starting_structure": "a calculated one, made by putting other elements into a structure from the Materials Project or the Crystallography Open Database and relaxing it with the learned potential PET-OMat"}, "values": {"electron_mass_mₑ": 5.4, "electron_masses_by_direction_mₑ": {"in the ab plane": 4.5, "along c": 8.6}, "electron_density_of_states_mass_mₑ": 4.6, "effective_density_of_conduction_states_at_300_K_per_cm3": 2.5e+20, "distance_to_the_next_conduction_band_of_its_spin_eV": 0.02, "hole_mass_mₑ": 12, "hole_masses_by_direction_mₑ": {"in the ab plane": 8.1, "along c": "over 50"}, "hole_density_of_states_mass_mₑ": 13, "effective_density_of_valence_states_at_300_K_per_cm3": 1.2e+21, "distance_to_the_next_valence_band_of_its_spin_eV": 0.06}, "ground_state": {"method": "r²SCAN+U", "program": "dft", "energy_above_hull_meV_per_atom": 32, "magnetic_order": "antiferromagnetic"}, "notes_on_the_results": {"notes": ["Holes: 8.13 mₑ in the ab plane and 510 along c, with a harmonic mean of 12.1. Their density-of-states mass, with all bands and valleys, is 13.4 mₑ. At the edge's own wavevector, the next band of its spin lies 0.11 eV lower. Among the states within 0.1 eV of the edge, that vertical distance falls to about 0.06 eV.", "HSE06 puts a band edge in another valley, so the masses may differ from these.", "The magnetic cell is twice as large as the crystal's primitive cell. That folds the bands, so the next band can be the same one, brought from another wavevector."], "on_the_method": {"known_error": "We have no test on magnets or on bands as narrow as its electrons' and holes', whose masses depend strongly on the functional and the U, and whose real carriers often hop as small polarons."}}, "run_times": {"this_property": ["r²SCAN+U single point with band energies, 4 runs (24 atoms, 144 k-points, spin-polarised): from 26 s (bands at 53 k-points) to 76 s (bands at 320 k-points) on 16 vCPUs (AMD EPYC), summing to 3.8 min.", "BoltzTraP2, band interpolation and Boltzmann transport (24 atoms, 16 bands, 269 irreducible k-points): 6 s on 4 vCPUs (AMD EPYC).", "Together these used 61 vCPU-minutes."]}}